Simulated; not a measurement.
{"formula": "Ca5Te4Se", "space_group": "Immm", "property": "band gap under pressure", "method": {"name": "r²SCAN+rVV10, from cells of slightly less and more volume with the shape and atoms relaxed, at 0 K", "program": "dft", "known_error": "In our tests of r²SCAN on nine mostly stiff crystals without moments, the gap's dE/d ln V was on average 1.0 eV from the measured one and its dE/dP 7 meV per GPa, though a soft crystal's error per GPa can be many times that."}, "notes": ["The slopes leave out spin–orbit coupling, which can change them.", "The remaining notes are on the crystal's structure and ground state.", "The gap in r²SCAN+rVV10 is typically 20 to 30% too narrow, by our tests.", "With spin–orbit coupling a gap in r²SCAN+rVV10 is usually too narrow, so it needn't be nearer the real one than the gap without."], "values": {"gap_slope_with_pressure_meV_per_GPa": -63.9, "gap_slope_with_log_volume_eV": 2.77, "least_direct_gap_slope_with_log_volume_eV": 2.01, "hydrostatic_bulk_modulus_GPa": 43.4}, "structure": {"cell": {"a": 4.417, "b": 6.276, "c": 22.169}, "sites": [["Ca", "2a", 0, 0, 0], ["Ca", "4i", 0, 0, 0.2018], ["Ca", "4i", 0, 0, 0.4077], ["Te", "4j", 0.5, 0, 0.0995], ["Te", "4j", 0.5, 0, 0.3034], ["Se", "2d", 0.5, 0, 0.5]], "relaxed_in": "r²SCAN+rVV10", "starting_structure": "a calculated one from the Alexandria database"}, "ground_state": {"method": "r²SCAN+rVV10", "program": "dft", "energy_above_hull_meV_per_atom": 17, "band_gap_eV": 1.87, "band_gap_with_spin_orbit_eV": 1.64, "magnetic_order": "none"}, "notes_on_the_results": {"notes": ["With 2% less and more volume (steps of 0.02 in ln V), and the shape and atoms relaxed, the pressure changes by +0.90 and −0.83 GPa, which is a bulk modulus of 43.4 GPa. Each 1% of volume changes a by 0.33%, b by 0.34% and c by 0.33%.", "The r²SCAN+rVV10 gap changes by −56 meV when squeezed and by +55 meV when stretched, so dE/d ln V is 2.77 eV and dE/dP is −63.9 meV per GPa.", "The least direct gap changes by −41 meV when squeezed and by +40 meV when stretched, so its dE/d ln V is 2.01 eV and its dE/dP is −46.2 meV per GPa."]}, "run_times": {"this_property": ["r²SCAN+rVV10 relaxation in a fixed cell, 6 runs (10 atoms, 120 k-points): from 9 s (3 steps) to 14 s (2 steps) on 16 vCPUs (AMD EPYC), summing to 68 s.", "r²SCAN+rVV10 single point with band energies, 3 runs (10 atoms, bands at 30 k-points): from 17 s (25 k-points) to 18 s (36 k-points) on 4 vCPUs (AMD EPYC), summing to 52 s.", "Together these used 22 vCPU-minutes."]}}